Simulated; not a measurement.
{"formula": "MgNi2WO6", "space_group": "R3", "property": "refractive index and optical absorption", "method": {"name": "r²SCAN+U by independent particles, moved to HSE06's gap, without excitons, local fields, phonons or spin–orbit coupling", "program": "dft", "known_error": "We have no test on magnets, and in our tests on 54 other crystals with direct gaps over 1.2 eV, it missed the refractive index measured below the gap by 3% on average."}, "notes": ["In a magnet one shift for all transitions is crude, and those within an ion's own shell, which colour many such crystals, are missing. If p, d or f levels of W form a band edge, spin–orbit coupling mixes them, which can brighten a weak or forbidden transition, though not one that parity forbids.", "Spin–orbit coupling, which is left out, narrows the band gap by an estimated 0.09 eV, and may move the onsets by as much.", "The onsets share the error of HSE06's gap. In our tests on 44 magnetic insulators of 3d metals, HSE06 missed the measured gap, mostly an edge of absorption, by 0.7 eV on average, and was usually too wide.", "The remaining notes are on the crystal's structure and ground state.", "In our tests on oxides of divalent Mn or Ni, the gap in r²SCAN with a U was mostly too narrow, by up to 1.8 eV.", "r²SCAN+U can choose the wrong magnetic order, or give one to a crystal that really has none."], "structure": {"cell": {"a": 5.095, "c": 13.888}, "sites": [["Mg", "3a", 0, 0, 0], ["Ni", "3a", 0, 0, 0.2076], ["Ni", "3a", 0, 0, 0.7053], ["W", "3a", 0, 0, 0.506], ["O", "9b", 0, 0.3605, 0.7735], ["O", "9b", 0.0053, 0.7096, 0.6011]], "relaxed_in": "r²SCAN+U (U = 2.4 eV on Ni and 3 eV on W)", "starting_structure": "a calculated one from the Alexandria database"}, "values": {"refractive_index_at_long_wavelengths": 2.17, "electronic_permittivity": 4.69, "refractive_index_at_589_nm": 2.25, "refractive_index_at_589_nm_by_polarisation": {"across c": 2.25, "along c": 2.24}, "birefringence_at_long_wavelengths": 0.018, "birefringence_at_589_nm": 0.017, "abbe_number": 19, "onset_of_direct_absorption_at_1_per_μm_eV": 3.83, "onset_above_band_gap_eV": 0.04, "onset_of_direct_absorption_at_10_per_μm_eV": 3.99, "direct_absorption_at_589_nm_per_μm": 0, "efficiency_of_an_ideal_solar_cell_0.5_μm_thick_by_direct_absorption_percent": 0.2}, "ground_state": {"method": "r²SCAN+U", "program": "dft", "energy_above_hull_meV_per_atom": 63, "magnetic_order": "antiferromagnetic"}, "notes_on_the_results": {"notes": ["Every transition is moved up by 0.85 eV, which makes the least direct gap 3.83 eV, as in HSE06. The band gap in HSE06 is 3.79 eV, and without phonons nothing is absorbed between the two.", "The transition across r²SCAN+U's least direct gap is weak: its Kane energy 2|p|²/m is 0.11 eV, as a mean over polarisations (0.03 across c and 0.26 along c). No transition at that point up to 3.0 eV higher has a mean Kane energy of 1 eV.", "Up to 11 eV, the mean ε₂, smoothed by 0.1 eV, has peaks of 3.3 at 4.3 eV, 5.7 at 5.4 eV, 4.6 at 6.5 eV and 4.5 at 10.3 eV."]}, "run_times": {"this_property": ["HSE06 single point with band energies (20 atoms, 32 k-points, bands at 3 k-points, spin-polarised): 59 s on 16 vCPUs (AMD EPYC).", "r²SCAN+U single point with independent-particle optics (20 atoms, 256 k-points, 177 bands, k·p interpolation between the k-points, spin-polarised): 89 s on 16 vCPUs (AMD EPYC).", "r²SCAN+U single point with independent-particle optics (20 atoms, 256 k-points, 1 k-point for the optics, 59 empty bands, spin-polarised): 44 s on 16 vCPUs (AMD EPYC).", "Together these used 51 vCPU-minutes."]}}